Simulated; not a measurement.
{"formula": "ScCoRh2C", "space_group": "P4/mmm", "property": "optical response and colour of a metal", "method": {"name": "r²SCAN", "program": "dft", "known_error": "In our tests on 21 metals, its reflectance near 633 nm missed the measured one by 4 percentage points in the median, but by 19 to 28 in copper, TiN and AuAl₂, and in an earlier test by 38 in VN."}, "notes": ["The spectrum is that of independent particles, without local fields or spin–orbit coupling. The free electrons' damping isn't calculated, but taken as 0.1 eV. The transitions between bands are smeared by 0.1 eV, and their lifetimes, which would smooth peaks and dips, are left out.", "A reflectance is a flat surface's at normal incidence, and the colour is that of its mirror reflection in daylight. They and ε are means over polarisations. The film is free-standing and has that mean ε, and the sunlight is AM1.5G. The sphere is far smaller than the wavelength, and a value for a range is a mean over photon energy.", "These are the figures of the magnetic order that is given, and can change much with that order. The plasma energy and colour can be far off if the moments are false.", "The lowest plasmon is taken as the first energy at which ε₁ rises through zero with an ε₂ under 2, or under 5 if that zero is sharp. The strongest peak of energy loss can lie far higher. Over 8 eV ε₁ often grazes zero, so the plasmon can be many eV wide, and another zero could have counted. Its energy hasn't been tested against measurement.", "The remaining notes are on the crystal's structure and ground state.", "r²SCAN puts the magnetic metals Cr, Fe and Co too low in energy beside many of their compounds, so one that has been made can seem unstable, most of all where that element is among its competing phases.", "r²SCAN can give a metal moments that are too large, or that the real one lacks, and can choose the wrong order."], "values": {"unscreened_plasma_energy_of_free_electrons_eV": 1.81, "polarisation_of_plasmon_and_onset": "none, as they are those of the mean ε", "lowest_plasmon_eV": 13.7, "interband_onset_eV": null, "reflectance_percent": {"450 nm": 52, "550 nm": 52, "633 nm": 52, "650 nm": 53}, "permittivity_at_633_nm": {"ε1": 9.3, "ε2": 24}, "interband_ε2": {"0.5 eV": 37, "0.75 eV": 41, "1 eV": 33, "1.25 eV": 24, "1.5 eV": 23, "2 eV": 24, "3 eV": 17, "5 eV": 7.6}, "colour_CIELAB": {"L*": 78, "a*": -1, "b*": 0, "C*": 1}, "sunlight_absorbed_by_an_opaque_piece_percent": 47, "daylight_through_a_10_nm_film_percent": 18, "width_of_hyperbolic_range_eV": 0.0, "absorption_of_a_small_sphere_in_water_um2_per_um3": {"400 to 700 nm": 11, "700 to 1350 nm": 4.0}, "mean_interband_ε2_from_800_to_2500_nm": 32}, "structure": {"cell": {"a": 4.089, "c": 3.787}, "sites": [["Sc", "1a", 0, 0, 0], ["Co", "1c", 0.5, 0.5, 0], ["Rh", "2e", 0, 0.5, 0.5], ["C", "1d", 0.5, 0.5, 0.5]], "relaxed_in": "r²SCAN", "starting_structure": "a calculated one from the Alexandria database"}, "ground_state": {"method": "r²SCAN", "program": "dft", "energy_above_hull_meV_per_atom": 122, "magnetic_order": "antiferromagnetic"}, "notes_on_the_results": {"notes": ["The mean ε₁ first rises through zero at 0.21 eV, but with an ε₂ of 74 that is too damped to count as a plasmon. The lowest zero that is sharp, or has little loss, is the plasmon at 13.70 eV.", "Up to 8 eV, the mean ε₂ of the transitions between bands has a local peak of 18 at 3.7 eV. It is already over 1 at 0.3 eV, the lowest energy that is looked at, so no onset is given. A clear window, in which it stays under 1 just above the plasmon, is looked for only where the plasmon lies under 5 eV.", "The absorption of a small sphere of it in water has no strong, clear peak between 0.5 and 5 eV, but rises to 67 μm² per μm³ by 5 eV. The sphere's plasmon needs ε₁ near −3.5 and a small ε₂.", "From 2.49 eV to 3.56 eV, ε₁ is negative for one polarisation and positive for another, and that is the widest of several such stretches. But to count as hyperbolic it has to be larger in size than ε₂ in both, and no such range is 0.05 eV wide. Within that stretch it comes nearest at 2.80 eV, where ε is 4.2 + 18i across c and −3.7 + 18i along c."]}, "run_times": {"this_property": ["r²SCAN single point with independent-particle optics (10 atoms, 9×9×9 k-mesh, 149 bands, k·p interpolation between the k-points, spin-polarised): 1.9 min on 16 vCPUs (Intel Xeon)."]}}